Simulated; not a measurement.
{"formula": "MgMnCr4Se8", "space_group": "F-43m", "property": "infrared spectrum", "method": {"name": "r²SCAN, from the harmonic vibrations at Γ and the Born charges, with those charges from Berry phases, and with the electronic permittivity in HSE06", "program": "dft", "known_error": "In our tests of r²SCAN on 200 measured infrared and Raman lines of 41 crystals, half of the frequencies were within 1.6% and nine in ten within 7%, soft ones worst, but no intensity was compared with a measurement; none of those tests was on a magnet."}, "notes": ["In our tests HSE06's electronic permittivity was 5% below the measured one in MnO, and 7 to 25% below PBEsol+U's in four oxides.", "By symmetry, the optical modes are 3A1 + 3E, seen in Raman spectra alone; 7T2, seen in both Raman and infrared spectra; and 3T1, seen in neither.", "Only a few kinds of bond are examined in naming a mode's motion, so it may also stretch others.", "The lines are at their harmonic, transverse frequencies. Stability away from Γ wasn't calculated. Intensities are areas, averaged over directions and for a mole of the formula as it's written. A relative one has the largest as 100, and is null where symmetry forbids the line. Only the main shares of the kinetic energy are given.", "The remaining notes are on the crystal's structure and ground state.", "r²SCAN can choose the wrong magnetic order, or give one to a crystal that really has none."], "caution": "The crystal's structure or ground state is in some doubt; see the notes after the results.", "values": {"infrared_active_lines": 7, "strongest_line_cm-1": 254, "its_intensity_km_per_mol": 1510, "total_intensity_km_per_mol": 2685, "highest_polar_longitudinal_frequency_cm-1": 312, "lines": [{"frequency_cm-1": 91, "symmetry": "T1", "relative_intensity": null, "raman_active": false, "kinetic_energy": "Se 75%, Cr 25%"}, {"frequency_cm-1": 104, "symmetry": "T2", "relative_intensity": 3, "raman_active": true, "kinetic_energy": "Se 56%, Mn 29%"}, {"frequency_cm-1": 122, "symmetry": "T2", "relative_intensity": 0, "raman_active": true, "kinetic_energy": "Se 71%, Mg 16%"}, {"frequency_cm-1": 137, "symmetry": "T1", "relative_intensity": null, "raman_active": false, "kinetic_energy": "Se 100%"}, {"frequency_cm-1": 145, "symmetry": "E", "relative_intensity": null, "raman_active": true, "kinetic_energy": "Se 81%, Cr 19%"}, {"frequency_cm-1": 146, "symmetry": "E", "relative_intensity": null, "raman_active": true, "kinetic_energy": "Se 99%"}, {"frequency_cm-1": 171, "symmetry": "T2", "relative_intensity": 0, "raman_active": true, "kinetic_energy": "Se 95%"}, {"frequency_cm-1": 203, "symmetry": "A1", "relative_intensity": null, "raman_active": true, "kinetic_energy": "Se 95%"}, {"frequency_cm-1": 220, "symmetry": "T2", "relative_intensity": 7, "raman_active": true, "kinetic_energy": "Mn 48%, Se 44%", "motion": "stretches Mn–Se"}, {"frequency_cm-1": 222, "symmetry": "A1", "relative_intensity": null, "raman_active": true, "kinetic_energy": "Se 98%"}, {"frequency_cm-1": 232, "symmetry": "E", "relative_intensity": null, "raman_active": true, "kinetic_energy": "Cr 79%, Se 21%"}, {"frequency_cm-1": 239, "symmetry": "T1", "relative_intensity": null, "raman_active": false, "kinetic_energy": "Cr 75%, Se 25%"}, {"frequency_cm-1": 254, "symmetry": "T2", "relative_intensity": 100, "raman_active": true, "kinetic_energy": "Cr 71%, Se 24%"}, {"frequency_cm-1": 282, "symmetry": "T2", "relative_intensity": 0, "raman_active": true, "kinetic_energy": "Cr 80%"}, {"frequency_cm-1": 289, "symmetry": "A1", "relative_intensity": null, "raman_active": true, "kinetic_energy": "Cr 93%"}, {"frequency_cm-1": 295, "symmetry": "T2", "relative_intensity": 68, "raman_active": true, "kinetic_energy": "Mg 67%, Se 29%", "motion": "stretches Mg–Se"}]}, "structure": {"cell": {"a": 10.688}, "sites": [["Mg", "4a", 0, 0, 0], ["Mn", "4c", 0.25, 0.25, 0.25], ["Cr", "16e", 0.6253, 0.6253, 0.6253], ["Se", "16e", 0.3859, 0.3859, 0.3859], ["Se", "16e", 0.8628, 0.8628, 0.8628]], "relaxed_in": "r²SCAN", "starting_structure": "a guess, made by putting other elements into another crystal's structure, and relaxing or resizing it with learned potentials"}, "ground_state": {"method": "r²SCAN", "program": "dft", "energy_above_hull_meV_per_atom": 0, "magnetic_order": "ferromagnetic"}, "notes_on_the_results": {"notes": ["The Born charges, as means over directions and each element's atoms, are 2.22 for Mg, 2.01 for Mn, 2.03 for Cr and −1.55 for Se. A line's dipole needn't follow from the mean Born charges, since their principal values run from 1.31 to 3.47 for Cr. A flat surface's strongest phonon polariton, at which the permittivity is −1, lies at 310 cm⁻¹, and most of its motion is that of lines of higher frequency than the one at 254 cm⁻¹.", "The remaining notes are on the crystal's structure and ground state.", "The gap depends on the magnetic order: on the k-points of the final runs in r²SCAN, an order with opposed spins at +14.4 meV per Mn or Cr atom has a gap about 0.4 eV wider than the given order's.", "Without a U, the gap in r²SCAN of a compound with moments on an open d shell can be several times too narrow."]}, "run_times": {"this_property": ["r²SCAN finite-difference Γ-point phonons with their ground state (14 atoms, 4×4×4 k-mesh, spin-polarised): 2.1 min on 16 vCPUs (Intel Xeon).", "r²SCAN single point with Berry-phase polarisation (14 atoms, 5×5×5 k-mesh, spin-polarised): 63 s on 4 vCPUs (Intel Xeon).", "r²SCAN single point with Berry-phase polarisation, 8 runs (14 atoms, 5×5×5 k-mesh, spin-polarised): 24 to 48 s each on 16 vCPUs, summing to 4.5 min.", "HSE06 single point (14 atoms, 3×3×3 k-mesh, spin-polarised): 40 s on 16 vCPUs (Intel Xeon).", "HSE06 DFPT permittivity and Born charges with their ground state (14 atoms, 3×3×3 k-mesh, further k-points of its own for the field's response, spin-polarised): 6.1 min on 32 vCPUs (Intel Xeon).", "Together these used 5.2 vCPU-hours."]}}